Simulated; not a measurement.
{"formula": "Cs10AlO5", "space_group": "Pnnm", "property": "Bader charges", "method": {"name": "r²SCAN+rVV10, with Bader's analysis of the density", "program": "our DFT code", "known_error": "In our tests on over 100 crystals, our DFT code's and VASP's mean charges of an element differed by 0.01 e in the median, and by about 0.3 e at most, in perchlorates, where our DFT code's match a calculation with all the electrons."}, "notes": ["Sites are numbered by element in the order of the structure's list, and are given only where an element's atoms differ by 0.05 e or more.", "A Bader charge is not an oxidation state: in a salt it's usually smaller, and in an alloy it also counts how the atoms share the space.", "Our own script averages the atoms' charges, and gives any maximum of the density on a bond between two like atoms of a non-metal or metalloid to those atoms.", "Electrons between the atoms, as in an electride, count as an atom's unless the density has a maximum there."], "values": {"mean_charges_e": {"Cs": 0.55, "Al": 2.52, "O": -1.56}, "charges_of_unlike_sites_e": {"Cs1": 0.69, "Cs2": 0.11, "Cs3": 0.57, "Cs4": 0.73, "Cs5": 0.7, "Cs6": 0.2, "Cs7": 0.66, "Cs8": 0.57, "O1": -1.45, "O2": -1.59, "O3": -1.59}, "mean_basin_volumes_Å3": {"Cs": 64.3, "Al": 3.6, "O": 18.6}, "electrons_outside_the_atoms_per_formula_unit": 0.18}, "structure": {"cell": {"a": 11.123, "b": 23.723, "c": 12.079}, "sites": [["Cs", "4g", 0.0755, 0.0672, 0], ["Cs", "4g", 0.1389, 0.321, 0], ["Cs", "4g", 0.2673, 0.9252, 0], ["Cs", "4g", 0.3619, 0.4602, 0], ["Cs", "4g", 0.3651, 0.6303, 0], ["Cs", "4g", 0.4426, 0.2248, 0], ["Cs", "8h", 0.088, 0.8562, 0.2627], ["Cs", "8h", 0.2027, 0.5404, 0.2462], ["Al", "4e", 0, 0, 0.246], ["O", "4g", 0.3814, 0.3326, 0], ["O", "8h", 0.0653, 0.0534, 0.3311], ["O", "8h", 0.1155, 0.9706, 0.1595]], "relaxed_in": "r²SCAN+rVV10", "starting_structure": "a calculated one from the Materials Cloud three-dimensional crystals database, as copied in the data set Massive Atomic Diversity"}, "ground_state": {"method": "r²SCAN+rVV10", "program": "our DFT code", "energy_above_hull_meV_per_atom": 0, "magnetic_order": "none"}, "notes_on_the_results": {"notes": ["The density has maxima away from the nuclei, whose 0.18 electrons per formula unit belong to no atom.", "The basins leave out 7% of the cell, where the density is under 0.001 electrons per bohr³ or belongs to no atom."]}, "run_times": {"this_property": ["Our DFT code, r²SCAN+rVV10 single point with Bader charges (64 atoms, 36 k-points): 4.4 min on 16 vCPUs (AMD EPYC)."]}}